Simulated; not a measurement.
{"formula": "Ag6GeO4(SO4)", "space_group": "I4_1/amd", "property": "core-level shift in X-ray photoemission", "of": {"line": "Ge 3d", "reference": "germanium, in space group 227"}, "method": {"name": "r²SCAN without spin–orbit coupling, with a core electron lifted to the Fermi level on one atom in a supercell of 128 atoms, and the valence electrons relaxed (ΔSCF). Our own script subtracts the reference crystal's result", "program": "VASP 6.6.1, with our DFT code and pydefect 0.10.1 for a charged supercell's images", "known_error": "In our tests on 43 lines of metals it missed the measured shifts by 0.3 eV on average, and Pd's and Pt's in intermetallics were about 0.6 too high."}, "notes": ["Where Ge is bonded to oxygen or fluorine, as here, its line is less sure than usual. In our tests on oxides, a second code's shifts differed from VASP's by 0.3 to 0.5 eV.", "The reference is counted from its valence band's top, so the shift is higher than it would be from its Fermi level, by up to its gap. The reference's hole is corrected for its periodic images, and that is subtracted with it.", "A positive shift is a higher binding energy than the reference's. The initial-state part is from the level's depth in the ground state, and the screening part is positive where the hole is screened less well than in the reference. Satellites, vibrations and surfaces are left out.", "The level's depth is from the crystal's own cell, and the screening part from two runs of the supercell with the same settings, with the hole and without. There the hole's atom is a species of its own, and the others may have softer PAW files.", "The reference was calculated at its measured structure.", "The remaining notes are on the crystal's structure and ground state.", "r²SCAN puts Cu's and Ag's filled d levels too high, so such a compound's gap is typically 0.8 to 1.5 eV too narrow, and can close."], "values": {"binding_energy_from_the_fermi_level_eV": 29.41, "binding_energy_shift_eV": 0.05, "initial_state_part_eV": -0.45, "screening_part_eV": 0.5, "counted_from": "the Fermi level", "reference_counted_from": "the valence band's top"}, "structure": {"origin_choice": 2, "cell": {"a": 6.981, "c": 18.296}, "sites": [["Ag", "8e", 0, 0.25, 0.1076], ["Ag", "16f", 0.2096, 0, 0], ["Ge", "4a", 0, 0.75, 0.125], ["S", "4b", 0, 0.25, 0.375], ["O", "16h", 0, 0.0413, 0.8209], ["O", "16h", 0, 0.0758, 0.4217]], "relaxed_in": "r²SCAN", "starting_structure": "a measured one from the Crystallography Open Database"}, "ground_state": {"method": "r²SCAN", "program": "our DFT code", "energy_above_hull_meV_per_atom": 0, "magnetic_order": "none"}, "run_times": {"this_property": ["Our DFT code, r²SCAN DFPT permittivity and Born charges with their ground state (2 atoms, 9×9×9 k-mesh, 12×12×12 non-uniform k-mesh for the field's response in a reduced basis): 34 s on 4 vCPUs (Intel Xeon).", "pydefect, image-charge correction: 2 s on 4 vCPUs (AMD EPYC).", "Its runs, timed or not, include those on its reference."]}}